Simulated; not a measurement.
{"film": "amorphous In–Ga–Zn oxide (In:Ga:Zn = 2:3:1)", "defect": "an oxygen vacancy", "method": "Plane-wave PAW DFT in VASP 6.6.1, with the potentials In_d, Ga_d_GW, Zn, O and H, at 450 eV, in a periodic amorphous cell of about 72 metal atoms, made self-consistent at the one k-point (¼, ¼, ¼). Each run begins with a rough one in PBEsol, which in a charged cell gives a BRMIX warning, as it starts from neutral atoms. Every run is a single point at a structure that r²SCAN relaxed in our DFT code, in a cell that a learned potential had quenched. A defect's structure is a minimum from a search about one site. It needn't be the lowest there, nor its charge the stable one. The cell has one defect for about 100 O, and a uniform background cancels any charge. Its O are matched to the perfect film's by the least movement, which also names any vacant site, and a distance from the defect is from the nearest of that site and its H. r²SCAN and LAK are meta-GGAs, and HSE06 is a screened hybrid. A shift is a core electron's binding energy, as XPS sees it, less its element's mean in the perfect cell. An initial-state shift has no hole, and is that of the depth of r²SCAN's 1s level, for the metals too. A shift with the hole comes from the cost in total energy of taking an electron from one atom's O 1s, In 3d, Ga 2p or Zn 2p shell and out of the cell, while the valence electrons relax, without spin, and the atoms and the other core electrons are held. That cost less the 1s level's depth is set against its mean over eight O, or two atoms of that metal, drawn at random from the perfect cell, and the difference is added to the initial-state shift. A defect's cell is aligned with the perfect one on the levels of the half of the atoms that lie furthest from the defect. The atoms described are any hydroxyl's O, the nearest metal to any H on metal and, where electrons are trapped, the nearby metal or pair of metals whose spheres gain most s electrons in r²SCAN. Beside an H, those must also match the metals that hold the electrons in our DFT code. If that leaves no O or no metal, the most changed one is added, which is that within 4 Å whose 1s level the defect moves most, up or down. In, Ga and Zn count as bonded to O within 2.65, 2.35 and 2.5 Å, and to H within 2.45, 2.2 and 2.25, and H to O within 1.3.", "film's_making": "The film is modelled by 8 cubic, periodic and stoichiometric cells of 174 atoms, with no surface and no hydrogen of their own. A learned potential cooled each from a melt, at 10 K/ps from 1,900 to 700 K, at no pressure. r²SCAN relaxed the cells to zero pressure, though a cube keeps a shear stress of about 1 GPa, and aged them: it put a vacancy (neutral, and +2) or a proton at each O, or a hydride beside each metal atom, relaxed, undid that and relaxed again, and kept any form that was over 0.04 eV lower with no O–O or metal–metal bond. A wider search can still find lower ones. A sputtered or ALD film isn't made so, and its structure may differ.", "known_errors": "An initial-state shift can have the wrong sign beside a defect: in our first 450 or so defects, r²SCAN's hole added 0.4 to 1.0 eV at a hydroxyl, and took 0.3 to 1.0 eV from a metal with trapped electrons, 0.2 ± 0.1 from a hydride's metal and 0.1 ± 0.2 from an O beside a vacancy. Beside a charged defect that was alone, with no free carriers, the shifts would be roughly 0.2 eV higher for each positive charge and lower for each negative one, which can be 100% of them, and that isn't added. The few drawn atoms leave the zero of the shifts with a hole unsure by about 0.04 eV, or 8% of a shift of 0.5 eV. In five defects' cells, a cutoff of 600 eV or four k-points moved r²SCAN's shifts by at most 0.01 eV, or 2% of their mean size. Between gases, such shifts were within about 5% of those of PySCF with all electrons, though each metal had only two or three gases. No larger cell was tried, and no second code has repeated a film.", "lab_check": "Against hydroxyls' measured O 1s shifts in eight crystalline hydroxides and oxyhydroxides, r²SCAN's were 14% (0.16 eV) off on average, mostly too small, which passes our bar of 25%. LAK's and HSE06's were 12% off. In amorphous InGaZnO₄, ZnGa₂O₄ and ZnAl₂O₄, seven separations of O 1s from a metal's line, less the same in that metal's own oxide, were 92% (0.23 eV) off in r²SCAN, which misses that bar, though the sources themselves scatter by 0.1 to 0.3 eV. The shifts of metal–metal bonds in GaSe and InSe had the right sign and were 33% too small, but are too few for a test. No shift at a vacancy or a hydride was checked.", "series": "XPS shifts: oxygen vacancies in amorphous In–Ga–Zn oxide (In:Ga:Zn = 2:3:1)", "cell": {"name": "cell 7, site 124", "atoms_with_no_defect": "In24 Ga36 Zn12 O102", "side_Å": 12.98, "film's_density_g/cm³": 5.81}, "charge": "0", "metals_about_the_vacant_site_in_the_perfect_film": "InGa2", "atoms_within_4_Å_of_the_defect_or_described_below,_by_their_numbers_in_this_cell,_xyz_in_Å": "the vacant site: 0.00 0.00 0.00; Ga 27: -0.37 1.55 0.17; In 19: 0.57 -0.61 1.47; O 131: 0.08 -0.30 -2.55; Ga 31: 0.18 -2.03 -1.91; O 83: -2.23 1.71 0.12; O 145: 0.20 2.43 -1.46; O 126: 1.70 -2.19 -0.85; O 148: -0.59 0.26 3.05; O 172: -0.48 -2.43 1.91; Ga 47: 1.11 1.33 -2.64; O 86: -1.26 -2.79 -1.19; O 144: 0.00 3.02 1.30; O 161: 2.69 0.63 -1.98; O 136: 2.62 1.09 1.88; O 168: -3.13 -1.40 0.26; Ga 24: 3.07 -1.10 -1.52; Zn 63: -3.67 0.43 0.32; O 111: 2.14 -1.47 2.69; Ga 53: -3.04 -2.16 -1.35", "about_this_form": ["The film doesn't go back once this defect is undone, so its changes include a lasting rearrangement."], "atoms": [{"line": "O 1s of atom 126", "is": "the most changed O within 4 Å", "neighbours_(and_how_many_O_each_metal_has)": "Ga at 1.87 Å (4 O), Ga at 1.88 Å (4 O), Ga at 1.92 Å (4 O)", "from_the_defect_Å": 2.9, "in_the_perfect_film": "Ga at 1.86 Å (4 O), Ga at 1.90 Å (4 O), Ga at 2.09 Å (5 O)", "moved_from_there_Å": 0.17, "initial-state_shift_in_r²SCAN_eV": 1.1, "of_which_the_change_from_the_perfect_film_eV": 0.56, "shift_with_the_hole_eV": {"r²SCAN": 1.25, "LAK": 1.27, "HSE06": 1.3}}, {"line": "In 3d of atom 19", "is": "a metal with a share of the trapped electrons", "neighbours": "O at 2.14, 2.15 and 2.17 Å; nearest metal Ga at 2.69 Å", "from_the_defect_Å": 1.69, "in_the_perfect_film": "O at 2.07, 2.07, 2.09, 2.11 and 2.33 Å; nearest metal Ga at 3.26 Å", "moved_from_there_Å": 0.4, "s_electrons_gained_in_r²SCAN": 0.13, "initial-state_shift_in_r²SCAN_eV": 0.19, "of_which_the_change_from_the_perfect_film_eV": 0.27, "shift_with_the_hole_eV": {"r²SCAN": -0.27, "LAK": -0.29, "HSE06": -0.29}}, {"line": "Ga 2p of atom 27", "is": "a metal with a share of the trapped electrons", "neighbours": "O at 1.87, 1.89 and 1.93 Å; nearest metal In at 2.69 Å", "from_the_defect_Å": 1.6, "in_the_perfect_film": "O at 1.83, 1.84, 1.84 and 1.86 Å; nearest metal Ga at 3.02 Å", "moved_from_there_Å": 0.34, "s_electrons_gained_in_r²SCAN": 0.09, "initial-state_shift_in_r²SCAN_eV": 0.23, "of_which_the_change_from_the_perfect_film_eV": 0.14, "shift_with_the_hole_eV": {"r²SCAN": -0.3, "LAK": -0.34, "HSE06": -0.28}}], "other_atoms_within_4_Å": {"columns": "the atom (and its neighbours), its distance from the defect in Å, its initial-state shift in r²SCAN, and the change in that from the perfect film, in eV", "rows": ["O 131 (Ga3) 2.56 0.23 -0.22", "Ga 31 (4 O, was 5 O) 2.80 0.32 0.06", "O 83 (Ga2Zn) 2.82 0.20 -0.10", "O 145 (InGa2Zn) 2.84 0.55 0.06", "O 148 (InGaZn) 3.12 -0.38 -0.20", "O 172 (In2Ga) 3.13 -0.32 0.04", "Ga 47 (5 O) 3.16 0.24 -0.09", "O 86 (InGa2) 3.28 0.41 0.44", "O 144 (In2Ga) 3.29 -0.08 -0.15", "O 161 (InGa2) 3.40 0.29 -0.05", "O 136 (In3, was In4) 3.41 -0.37 -0.43", "O 168 (GaZn2) 3.44 -0.83 -0.01", "Ga 24 (4 O) 3.60 0.14 -0.19", "Zn 63 (4 O) 3.71 -0.30 -0.23", "O 111 (In2Ga) 3.74 -0.21 -0.18", "Ga 53 (4 O) 3.96 -0.36 0.03"]}, "initial-state_shifts_in_r²SCAN_of_the_cell's_101_O": {"mean_change_from_the_perfect_film_of_the_12_within_4_Å_eV": -0.02, "greatest_eV": {"here": 1.1, "at_the_same_sites_in_the_perfect_film": 0.7}, "number_over_+0.8_eV": {"here": 1, "at_the_same_sites_in_the_perfect_film": 0}}, "mean_seconds_for_one_hole_on_16_vCPUs,_with_the_last_two_starting_from_r²SCAN's_orbitals": {"the start in PBEsol": 297, "r²SCAN": 481, "LAK": 573, "HSE06": 3070}, "run_times": ["r²SCAN ground state, with core levels and field gradients, in VASP, 2 runs (173 to 174 atoms): 630 to 748 s each on 16 vCPUs (AMD EPYC, Intel Xeon).", "single points with a core hole in r²SCAN, then LAK, then HSE06, in VASP, 3 runs (173 atoms): 3,927 to 5,267 s each on 16 vCPUs (AMD EPYC, Intel Xeon).", "LAK ground state, with core levels and field gradients, in VASP (173 atoms): 1,278 s on 16 vCPUs (AMD EPYC).", "HSE06 ground state, with core levels and field gradients, in VASP (173 atoms): 2,154 s on 16 vCPUs (Intel Xeon)."]}